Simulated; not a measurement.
{"formula": "Zr2CBi", "space_group": "R3m", "property": "relaxed structure and formation energy", "method": {"name": "r²SCAN", "program": "our DFT code", "known_error": "On compounds other than oxides and halides in our tests, it missed measured formation enthalpies by 0.06 eV per atom and volumes by 1.6% on average. Its competing phases and elements may have used any of our builds. Put on one zero, their energies agreed within 0.13 meV per atom in nine of ten, but about one magnetic run in fifty ended in another state."}, "notes": ["A learned potential took the relaxation's first steps, and DFT finished it. No distortion of lower symmetry was looked for, except any that an order of spins or orbitals brings, so the crystal may be unstable against one.", "The values with spin–orbit coupling rest on a further run, with no atom moved. All the others leave it out. In our tests on six compounds, our DFT code and VASP differed by 0.01 eV per atom on average in the coupling's effect on the formation energy.", "The hull is built from a list of measured and predicted phases of these elements, in the same method. Most of those were relaxed by a learned potential and then loosely by DFT, which in a few left the potential's cell as it was.", "In our tests the cohesive energies of 22 transition metals missed by 0.4 eV per atom on average, and a compound carries its elements' errors in proportion.", "Without spin–orbit coupling, which lowers free atoms of Tl, Pb, Bi and Po, the cohesive energy is too high.", "The states at the Fermi level are averaged over about 0.1 eV.", "A label such as Zr1 counts that element's sites, in the structure's order.", "The formation energy is relative to ω-Zr (lower in r²SCAN than its usual form), graphite and rhombohedral Bi."], "values": {"formation_energy_eV_per_atom": -0.736, "energy_above_hull_meV_per_atom": 26, "cohesive_energy_eV_per_atom": 6.06, "band_gap_eV": 0.0, "states_at_fermi_level_per_eV_per_atom": 0.42, "unenhanced_sommerfeld_coefficient_mJ_per_K2_per_mol_of_atoms": 1.0, "density_g_per_cm3": 8.92, "volume_Å3_per_atom": 18.78, "magnetic_order": "none", "formation_energy_with_spin_orbit_eV_per_atom": -0.721, "band_gap_with_spin_orbit_eV": 0.0, "states_at_fermi_level_with_spin_orbit_per_eV_per_atom": 0.43, "dimensions_of_bonding": 3, "is_polar": true, "nearest_neighbours_Å": {"Zr–C": 2.32, "Zr–Bi": 3.12}, "neighbours": {"Zr1": "3 C at 2.35 Å, 9 Zr (3 at 3.14 and 6 at 3.46 Å) and 3 Bi at 3.15 Å", "Zr2": "3 C at 2.32 Å, 3 Bi at 3.12 Å and 9 Zr (3 at 3.14 and 6 at 3.46 Å)", "C": "6 Zr (3 at 2.32 and 3 at 2.35 Å) [CZr₆ octahedron, angles 84 to 96°]", "Bi": "6 Zr (3 at 3.12 and 3 at 3.15 Å) and 6 Bi at 3.46 Å"}, "lowest_mixture_of_other_formulas": [{"formula": "Zr3C2Bi", "space_group": "P6_3/mmc", "share_of_atoms": 0.75, "formation_energy_eV_per_atom": -0.856, "structure_is_from": "OQMD"}, {"formula": "ZrBi", "space_group": "Cmcm", "share_of_atoms": 0.25, "formation_energy_eV_per_atom": -0.477, "structure_is_from": "the Materials Project"}], "energy_above_that_mixture_meV_per_atom": 26}, "structure": {"cell": {"a": 3.46, "c": 21.733}, "sites": [["Zr", "3a", 0, 0, 0], ["Zr", "3a", 0, 0, 0.2218], ["C", "3a", 0, 0, 0.6096], ["Bi", "3a", 0, 0, 0.7785]], "relaxed_in": "r²SCAN", "before_relaxation": {"source": "a calculated one from the Alexandria database", "space_group": "R3m", "cell": {"a": 3.465, "c": 21.993}, "sites": [["Zr", "3a", 0, 0, 0], ["Zr", "3a", 0, 0, 0.223], ["C", "3a", 0, 0, 0.6107], ["Bi", "3a", 0, 0, 0.779]]}}, "notes_on_the_results": {"notes": ["Through its 3 C, each Zr shares edges with 3 Zr, and corners with 9 Zr (Zr–C–Zr 95 to 179°). That count leaves out Bi.", "Another structure of this formula, one from Alexandria in space group P6_3/mmc, lies 24 meV per atom below the crystal. That structure has a formation energy of −0.760 eV per atom and 18.8 Å³ per atom, and is listed with 8 atoms in its primitive cell. On its own mesh of k-points, that structure's gap is zero in r²SCAN.", "No lower state came from starting with parallel spins."]}, "run_times": {"relaxation_and_ground_state": ["The learned potential PET-MAD, first guess at the structure, which DFT may not use (4 atoms): 11 s on 4 vCPUs (AMD EPYC).", "Our DFT code, r²SCAN single point, 4 runs (4 atoms): from 6 s (400 k-points, light settings) to 10 s (400 k-points, spin-polarised, light settings) on 4 vCPUs (AMD EPYC), summing to 30 s.", "Our DFT code, r²SCAN relaxation (4 atoms, 578 k-points, 5 steps): 12 s on 4 vCPUs (AMD EPYC).", "Our DFT code, r²SCAN relaxation (4 atoms, 3,200 k-points, 4 steps): 15 s on 16 vCPUs (AMD EPYC).", "Our DFT code, r²SCAN single point with band energies (4 atoms, 722 k-points, bands at 319 k-points): 20 s on 4 vCPUs (AMD EPYC).", "Our DFT code, r²SCAN single point with density of states (4 atoms, 2,646 k-points): 26 s on 4 vCPUs (AMD EPYC).", "Our DFT code, r²SCAN+SOC single point with density of states (4 atoms, 2,646 k-points): 19 s on 16 vCPUs (AMD EPYC).", "Together these used 16 vCPU-minutes."]}}